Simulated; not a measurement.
{"formula": "K2ZnZr2F12·6H2O", "space_group": "P2_1/c", "property": "point defect", "of": {"defect": "F vacancy", "site_is_one_of": [["F", "4e", 0.0349, 0.6161, 0.005], ["F", "4e", 0.0784, 0.033, 0.319], ["F", "4e", 0.1588, 0.2124, 0.6902], ["F", "4e", 0.3496, 0.6641, 0.1943], ["F", "4e", 0.3585, 0.0275, 0.824], ["F", "4e", 0.4266, 0.0698, 0.6002]]}, "method": {"name": "r²SCAN supercell at one k-point, searched from several starting structures in PBEsol, corrected for its size, and set against HSE06's band edges", "program": "VASP 6.6.1, with our DFT code for the band edges and the permittivity, and pydefect 0.10.1 for the correction", "known_error": "Seven anion vacancies' levels were 0.6 eV from measured ones on average; formation energies were 0.5 eV off for Schottky and Frenkel pairs, nearly all in halides, and a like calculation of neutral oxygen vacancies was 0.8 eV off."}, "notes": ["The remaining notes are on the crystal's structure and ground state.", "The gap in r²SCAN is typically 20 to 30% too narrow, by our tests."], "caution": "Some of these results are doubtful; see the notes after them.", "values": {"stable_charges": null, "transition_levels": null, "formation_energy_with_fermi_level_at_valence_band_top_eV": null, "formation_energy_with_fermi_level_in_mid_gap_eV": null}, "structure": {"cell": {"a": 6.57, "b": 9.984, "c": 12.905, "beta": 113.98}, "sites": [["K", "4e", 0.384, 0.2196, 0.416], ["Zn", "2a", 0, 0, 0], ["Zr", "4e", 0.1879, 0.0149, 0.648], ["O", "4e", 0.0888, 0.6178, 0.6471], ["O", "4e", 0.1847, 0.6282, 0.4389], ["O", "4e", 0.2853, 0.1172, 0.0715], ["H", "4e", 0.0823, 0.6949, 0.3893], ["H", "4e", 0.1179, 0.5706, 0.7178], ["H", "4e", 0.1943, 0.6921, 0.6637], ["H", "4e", 0.2383, 0.5751, 0.3914], ["H", "4e", 0.269, 0.1832, 0.1236], ["H", "4e", 0.4163, 0.0634, 0.1169], ["F", "4e", 0.0349, 0.6161, 0.005], ["F", "4e", 0.0784, 0.033, 0.319], ["F", "4e", 0.1588, 0.2124, 0.6902], ["F", "4e", 0.3496, 0.6641, 0.1943], ["F", "4e", 0.3585, 0.0275, 0.824], ["F", "4e", 0.4266, 0.0698, 0.6002]], "relaxed_in": "r²SCAN", "starting_structure": "a measured one from the Crystallography Open Database"}, "ground_state": {"method": "r²SCAN", "program": "our DFT code", "energy_above_hull_meV_per_atom": 0, "magnetic_order": "none"}, "notes_on_the_results": {"notes": ["Charges from +1 to −1 were calculated, in a supercell of 140 atoms whose images lie 12.0 Å apart. There, at one mean-value k-point, away from Γ, VASP relaxed eight defect structures with PBEsol, and then, with r²SCAN, the best at each charge that the defect held. A relaxation stops, often at its first step in the second functional, once it is predicted to gain under 4 meV more in the first or 8 meV in the second, and that gain is counted. One that runs out of steps may have up to 50 meV left. The size correction (after Kumagai and Oba) uses a static permittivity of 6.1 to 6.9 by axis. Of the six sites that F has, only three were calculated.", "The band edges are HSE06's, by our DFT code, 7.6 eV apart. Aligned by the mean electrostatic potential, HSE06's valence-band top lies 1.10 eV below r²SCAN's, and its conduction-band bottom 0.57 eV above r²SCAN's, whose gap is 5.89 eV with the supercell's settings. Unless it is said below, a deep level stays put while those edges move, so its depth changes by that edge's shift.", "The defect's levels aren't settled, since at a charge of +1 a run didn't finish or didn't settle.", "The study goes on without counting those runs of the defect, so none of the numbers below is settled. As the Fermi level rises through the gap, the defect's charge goes from +1 to −1. (+1/−1) lies 5.26 eV above the valence-band top and 2.31 eV below the conduction-band bottom. It takes more than one electron at once (negative U), and there the charge 0 lies 0.32 eV higher.", "At a charge of +1, its nearest H (at first 1.71 Å away) moves about 0.3 Å outwards, and its nearest Zr (at first 2.04 Å away) moves about 0.25 Å outwards. At a charge of −1, one H atom nearby moves 2.1 Å, into the empty site, and then has 1 Zr at 1.90 Å, 2 H at 2.27 to 2.47 Å and 1 K at 2.59 Å.", "Formation energy, not settled: 1.41 eV with the Fermi level in mid-gap (−2.38 eV at the valence-band top and 0.57 eV at the conduction-band bottom), under the conditions of growth that favour the defect most, with a chemical potential, counted from the element at 0 K, of −3.12 eV for F, in equilibrium with H₂ gas at 1000 K and 1 bar, solid H₂O from the Materials Project, solid K₂ZrF₆ from the Materials Project, solid Zn(OH)F (structure by analogy) and solid K₂Zr₃OF₁₂ from the Materials Project. Under the conditions that favour it least, it costs 0.66 eV more. Where the energy is below zero, the defect would form until it had moved the Fermi level.", "At a charge of −1 the defect can capture a hole from the valence-band top, which frees 4.94 eV. Its luminescence isn't settled, since its levels aren't, so these numbers are only for information. The atoms then rearrange, by 5.7 amu^½ Å in mass-weighted distance, and give 3.08 eV to phonons, so the emission peaks at 1.86 eV. Of that relaxation, 0.52 eV is the correction for the cell's size, mostly for the ions' polarisation beyond it. The motion and its forces are only those within the cell. An atom moves by 1.5 Å or more, so that distance is too long if a like site lies nearer. By the forces that set off that motion, the phonons' mean energy is 47 meV, and so the Huang–Rhys factor is 66. That makes the band 0.89 eV wide at half its height in the cold, and 1.05 eV at 300 K. The two states' parabolas cross 0.28 eV up, which is the classical barrier to capture without light. Any error in HSE06's gap passes into these energies. This capture is at the level (0/−1), 4.94 eV above the valence-band top and 2.63 eV below the conduction-band bottom. That isn't among the levels above, since the state at a charge of 0 misses being stable by 0.32 eV where it comes nearest. In that state, with one unpaired electron and 76% of the atoms' spin on one Zr, its nearest H (at first 1.71 Å away) moves about 0.05 Å inwards, and its nearest Zr (at first 2.04 Å away) moves about 0.1 Å outwards.", "At a charge of +1 at least one starting structure didn't settle, or rearranged the whole cell, and is left out. It didn't settle on every site, so a lower one may have been missed.", "At a charge of −1 it has in effect become H on F's site beside a vacancy of H. No barrier to that change was calculated, so a plain vacancy may persist, with other levels. Only the nearest neighbours are listed, so longer bonds may be left out."]}, "run_times": {"this_property": ["Our DFT code, r²SCAN single point (70 atoms, 16 k-points): 7 s on 16 vCPUs (AMD EPYC).", "Our DFT code, HSE06 single point with band energies (70 atoms, 12 k-points, bands at 2 k-points): 5.0 min on 32 vCPUs (Intel Xeon).", "Our DFT code, r²SCAN single point with band energies (70 atoms, 30 k-points, bands at 4 k-points): 15 s on 16 vCPUs (Intel Xeon).", "Our DFT code, r²SCAN DFPT Γ-point phonons, permittivity and Born charges with their ground state (70 atoms, 16 k-points, further k-points of its own for the field's response): 3.2 min on 16 vCPUs (AMD EPYC).", "pydefect, finite-size charge corrections, 7 runs: 2 to 4 s each on 4 vCPUs, summing to 17 s.", "Its runs, timed or not, include those on the perfect crystal, and any on an element, but not those behind its hull of competing phases."]}}